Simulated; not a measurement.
{"formula": "AuInS2", "space_group": "P2_1", "property": "orbital make-up of the electronic states", "method": {"name": "r²SCAN+rVV10, with Löwdin's projections of the states", "program": "our DFT code", "known_error": "In our tests on 61 crystals, our DFT code and VASP agreed within 0.05 eV on a centre and 1 point on a share nine times in ten, but another choice of orbitals often changes a share by 10 to 60% of itself, and typically moves a centre by 0.1 eV, or by 0.3 for an early metal's d and 0.7 for a metal's p."}, "notes": ["Our DFT code projects the states on free atoms' orbitals, made orthogonal by Löwdin's method, and our own script averages over energy, so counts and shares are approximate.", "A shell's centre is the mean energy of the middle 80% of its filled states, over all its element's atoms, and its marks are the means around their 10% and 90% points. Its count includes its share of the bonds, so a formally empty shell has one too.", "Energies are from the valence-band top, and states are counted down to −12 eV, or −17 for In 5s, In 5p and S 3p. A shell may have gaps between its marks, so its centre is a mean and needn't be a level. Weight in a distant band can pull a mark far out, and the centre too.", "The shares of the highest filled and the lowest empty state are means over any states that are degenerate with them. Those within 0.3 eV can differ, since a flatter band nearby can outweigh that state.", "The rest of the states lies in shells that aren't named, such as most elements' outer s, or in no orbital, as between the atoms. Most metals' empty p shells aren't projected on, so their neighbours' counts and shares take in part of that weight.", "These states are calculated without spin–orbit coupling, which would split Au 5d and In 5p.", "The remaining notes are on the crystal's structure and ground state.", "With spin–orbit coupling a gap in r²SCAN+rVV10 is usually too narrow, so it needn't be nearer the real one than the gap without."], "caution": "The crystal's structure or ground state is in some doubt; see the notes after the results.", "structure": {"cell": {"a": 3.728, "b": 6.038, "c": 8.717, "beta": 100.22}, "sites": [["Au", "2a", -0.0018, 0, 0.0013], ["In", "2a", 0.2875, 0.1791, 0.5938], ["S", "2a", 0.1196, 0.7476, 0.2009], ["S", "2a", 0.2978, 0.76, 0.6027]], "relaxed_in": "r²SCAN+rVV10", "starting_structure": "a calculated one from the Alexandria database"}, "values": {"filled_shells": {"Au 5d": {"electrons_per_atom": 9.6, "centre_eV": -3.12, "lower_mark_eV": -5.2, "upper_mark_eV": -1.7}, "In 5s": {"electrons_per_atom": 0.9, "centre_eV": -6.59, "lower_mark_eV": -13.5, "upper_mark_eV": -3.5}, "In 5p": {"electrons_per_atom": 1.5, "centre_eV": null, "lower_mark_eV": null, "upper_mark_eV": -2.1}, "S 3p": {"electrons_per_atom": 4.6, "centre_eV": -3.27, "lower_mark_eV": -6.4, "upper_mark_eV": -1.2}}, "shares_within_0.3_eV_of_the_valence_band_top_percent": {"Au 5d": 50, "S 3p": 34, "In 5p": 1, "the rest": 15}, "shares_within_0.3_eV_of_the_conduction_band_bottom_percent": {"In 5s": 34, "S 3p": 30, "In 5p": 5, "Au 5d": 1, "the rest": 31}, "shares_of_the_highest_filled_state_percent": {"Au 5d": 52, "S 3p": 34, "the rest": 14}, "shares_of_the_lowest_empty_state_percent": {"In 5s": 34, "S 3p": 30, "In 5p": 4, "the rest": 33}}, "ground_state": {"method": "r²SCAN+rVV10", "program": "our DFT code", "energy_above_hull_meV_per_atom": 59, "magnetic_order": "none"}, "notes_on_the_results": {"notes": ["Part of In 5p lies far down, among the s bands, which pull its lower mark down to −13.8 eV, and can pull its centre too, which comes out at −6.56 eV, so neither is given as a value.", "The remaining notes are on the crystal's structure and ground state.", "The crystal lies 59 meV per atom above another structure of this formula, one from OQMD in space group R-3m.", "At its size, the gap in r²SCAN+rVV10 is typically 20 to 40% too narrow, by our tests, and can be under half the real one."]}, "run_times": {"this_property": ["Our DFT code, r²SCAN+rVV10 single point with density of states (8 atoms, 84 k-points, 945-point k-mesh for the density of states): 19 s on 16 vCPUs (AMD EPYC)."]}}